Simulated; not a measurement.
{"formula": "YTi6Sn4", "space_group": "R-3m", "property": "orbital make-up of the electronic states", "method": {"name": "r²SCAN, with Löwdin's projections of the states", "program": "our DFT code", "known_error": "In our tests on 61 crystals, our DFT code and VASP agreed within 0.05 eV on a centre and 1 point on a share nine times in ten, but another choice of orbitals often changes a share by 10 to 60% of itself, and typically moves a centre by 0.1 eV, or by 0.3 for an early metal's d and 0.7 for a metal's p."}, "notes": ["Our DFT code projects the states on free atoms' orbitals, made orthogonal by Löwdin's method, and our own script averages over energy, so counts and shares are approximate.", "A shell's centre is the mean energy of the middle 80% of its filled states, over all its element's atoms, and its marks are the means around their 10% and 90% points. Its count includes its share of the bonds, so a formally empty shell has one too.", "Energies are from the Fermi level, and states are counted down to −17 eV. A shell may have gaps between its marks, so its centre is a mean and needn't be a level. Weight in a distant band can pull a mark far out, and the centre too.", "Densities of states are of both spins, and are converged to about 5%, except beside narrow peaks and in dips. Those at the Fermi level are averaged over about 0.1 eV, so beside a steep edge they take in its tail.", "The rest of the states lies in shells that aren't named, such as most elements' outer s, or in no orbital, as between the atoms. Most metals' empty p shells aren't projected on, so their neighbours' counts and shares take in part of that weight.", "The d shell of Y is wide enough to take in part of the neighbours' states, so its weight in the filled states and at the Fermi level can be too high.", "These states are calculated without spin–orbit coupling, which would split Sn 5p.", "The remaining notes are on the crystal's structure and ground state.", "r²SCAN can give a metal moments that are too large, or that the real one lacks, and can choose the wrong order."], "structure": {"cell": {"a": 5.808, "c": 22.867}, "sites": [["Y", "3a", 0, 0, 0], ["Ti", "18h", 0.161, 0.839, 0.4379], ["Sn", "6c", 0, 0, 0.1288], ["Sn", "6c", 0, 0, 0.332]], "relaxed_in": "r²SCAN", "starting_structure": "a calculated one from the Open Quantum Materials Database"}, "values": {"filled_shells": {"Y 4d": {"electrons_per_atom": 2.3, "centre_eV": -2.12, "lower_mark_eV": -6.8, "upper_mark_eV": -0.4}, "Ti 3d": {"electrons_per_atom": 2.9, "centre_eV": -1.5, "lower_mark_eV": -3.7, "upper_mark_eV": -0.3}, "Sn 5s": {"electrons_per_atom": 1.4, "centre_eV": -7.95, "lower_mark_eV": -9.2, "upper_mark_eV": -4.8}, "Sn 5p": {"electrons_per_atom": 3.2, "centre_eV": -2.79, "lower_mark_eV": -5.0, "upper_mark_eV": -1.2}}, "states_at_the_fermi_level_per_eV_per_atom": 0.63, "mean_states_per_eV_per_atom_in_ranges_from_the_fermi_level": {"−1.5 to 0 eV": 0.83, "−0.3 to 0 eV": 0.63, "0 to 0.3 eV": 0.75, "0 to 1.5 eV": 0.92}, "shares_at_the_fermi_level_percent": {"Ti 3d": 77, "Y 4d": 9, "Sn 5p": 7, "Sn 5s": 1, "the rest": 6}, "states_at_the_fermi_level_per_eV_per_atom_of_its_element": {"Y 4d": 0.62, "Ti 3d": 0.9, "Sn 5s": 0.01, "Sn 5p": 0.13}}, "ground_state": {"method": "r²SCAN", "program": "our DFT code", "energy_above_hull_meV_per_atom": 0, "magnetic_order": "ferromagnetic"}, "notes_on_the_results": {"notes": ["Within 1.5 eV of the Fermi level the density of states, per eV and atom and averaged over about 0.1 eV, is highest (1.31) at −1.25 eV. It stays above half of that from −2.68 to −0.23 eV, which reaches beyond those 1.5 eV. Within 1.5 eV of the Fermi level it is lowest (0.61) at −0.10 eV."]}, "run_times": {"this_property": ["Our DFT code, r²SCAN single point with density of states (11 atoms, 7×7×7 k-mesh, 14×14×14 k-mesh for the density of states, spin-polarised): 75 s on 16 vCPUs (AMD EPYC)."]}}